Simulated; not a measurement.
{"formula": "Cs2LiIr(CN)6", "space_group": "Fm-3m", "property": "large polarons", "method": {"name": "r²SCAN, by Fröhlich's model and Feynman's solution of it, from the band masses, the Born charges and the vibrations at Γ", "program": "dft", "known_error": "In our tests on six simple semiconductors and halides, the electrons' coupling lay within 20% of the value that follows from measurements in five (listed by Devreese, arXiv:cond-mat/0004497) and was half of it in CuCl (whose measured phonon we took from memory), and holes, edges of d or f bands and compounds of Pb, Bi or Po weren't tested."}, "notes": ["Spin–orbit coupling is left out. Where an edge is made of the levels of Ir, other than s levels, it can change that carrier's mass severalfold, and the other values change with the mass.", "Masses are in electron masses, at the polar phonons' energy from each band edge, and α is the Fröhlich coupling. The model leaves out short-range forces, which can trap a carrier whatever its α.", "Here k is in the reciprocal vectors of the cell that is given.", "The remaining notes are on the crystal's structure and ground state.", "The gap in r²SCAN is typically 20 to 30% too narrow, by our tests.", "With spin–orbit coupling a gap in r²SCAN is usually too narrow, so it needn't be nearer the real one than the gap without."], "caution": "Some of these results are doubtful; see the notes after them.", "structure": {"cell": {"a": 10.719}, "sites": [["Cs", "8c", 0.25, 0.25, 0.25], ["Li", "4a", 0, 0, 0], ["Ir", "4b", 0.5, 0.5, 0.5], ["C", "24e", 0.3127, 0, 0], ["N", "24e", 0.2043, 0, 0]], "relaxed_in": "r²SCAN", "starting_structure": "a measured one from the Crystallography Open Database"}, "values": {"electron_frohlich_coupling": null, "electron_polaron_binding_meV": null, "electron_polaron_mass_m_e": null, "hole_frohlich_coupling": null, "hole_polaron_binding_meV": null, "hole_polaron_mass_m_e": null, "mean_longitudinal_polar_phonon_meV": null}, "ground_state": {"method": "r²SCAN", "program": "dft", "energy_above_hull_meV_per_atom": 14, "magnetic_order": "none"}, "notes_on_the_results": {"notes": ["A vibration at Γ is imaginary, at 49i cm⁻¹, so the crystal would distort. That vibration's kinetic energy is 75% N and 25% C.", "ε∞ is 2.60. What follows is for the undistorted crystal, and leaves out any vibration that stays imaginary with the long wave's own field. By the others, 1/ε∞ − 1/ε₀, as a mean over directions, is 0.318. The longitudinal polar modes that screen most lie between 7 and 43 meV. One mean stands for them only roughly. Of all this, only ε∞ counts as a value.", "Electrons, at a point near k = (0.4, 0, 0): the conductivity mass is 1.6, and α uses ⟨√m⟩² = 1.6. Summed over the polar modes, α is 15.32, and with a mean phonon of 11 meV the length √(ħ/2mω) is 14.3 Å. The polaron is bound by 318 meV, and its mass is 1400. The polaron's binding and mass are unsure, since so strongly coupled a carrier may well trap itself and hop, which a large polaron's model doesn't describe. None of these numbers for the electrons counts as a value, since the crystal would distort, and since in r²SCAN another valley at L, or a flat stretch of the band, lies within 0.05 eV of their edge, and the model leaves that out.", "Holes, at X: the conductivity mass is 2.3, and α uses ⟨√m⟩² = 3.2, over 2 bands. Summed over the polar modes, α is 21.52, and with a mean phonon of 11 meV the length √(ħ/2mω) is 10.2 Å. The polaron is bound by 595 meV, and its mass is 20000. With the band's anisotropy, the coupling is taken to add to the polaron's mass as α = 26.38 would in a round band. The bands' mixing, which is left out, would make the polaron heavier. By direction and band, the masses run from about 1.3 to 130 or more, so one mass stands for them only roughly. The polaron's binding and mass are unsure, since so strongly coupled a carrier may well trap itself and hop, which a large polaron's model doesn't describe. None of these numbers for the holes counts as a value, since the crystal would distort."]}, "run_times": {"this_property": ["r²SCAN DFPT Γ-point phonons, permittivity and Born charges with their ground state (16 atoms, 3×3×3 k-mesh, further k-points of its own for the field's response): 54 s on 4 vCPUs (Intel Xeon 6975P-C).", "r²SCAN single point with band energies, 2 runs (16 atoms, 3×3×3 k-mesh): 5 s (bands at 56 k-points) and 6 s (bands at 50 k-points) on 16 vCPUs.", "r²SCAN single point with band energies, 2 runs (16 atoms, 3×3×3 k-mesh, bands at 3 k-points): 6 to 8 s each on 4 vCPUs (Intel Xeon).", "Together these used 7.5 vCPU-minutes."]}}